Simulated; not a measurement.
{"formula": "FeZn2Ga", "space_group": "I4/mmm", "property": "altermagnetism and spin splitting", "method": {"name": "r²SCAN", "program": "dft", "known_error": "Its classing of a given order agreed with a second analysis for all 137 antiferromagnets in our tests, so it is as sure as the calculated order and structure."}, "notes": ["These values belong to the calculated collinear order, which may well not be the real one, and another order would have others.", "The remaining notes are on the crystal's structure and ground state.", "r²SCAN puts the magnetic metals Cr, Fe and Co too low in energy beside many of their compounds, so one that has been made can seem unstable, most of all where that element is among its competing phases.", "r²SCAN can give a metal moments that are too large, or that the real one lacks, and can choose the wrong order."], "caution": "The crystal's structure or ground state is in some doubt; see the notes after the results.", "structure": {"cell": {"a": 3.612, "c": 8.13}, "sites": [["Fe", "2a", 0, 0, 0], ["Zn", "4d", 0, 0.5, 0.25], ["Ga", "2b", 0, 0, 0.5]], "relaxed_in": "r²SCAN", "starting_structure": "a calculated one from the Alexandria database"}, "values": {"is_altermagnet": false, "largest_spin_moment_within_a_sphere_μB": 2.25}, "ground_state": {"method": "r²SCAN", "program": "dft", "energy_above_hull_meV_per_atom": 64, "magnetic_order": "antiferromagnetic"}, "notes_on_the_results": {"notes": ["In the calculated order, spins are parallel out to 3.61 Å, and opposed in all of the Fe–Fe pairs at 4.80 Å and in none at 5.11 Å. The real crystal's pattern can be another.", "It isn't an altermagnet, since a translation takes one spin's atoms to the other's, which makes the two spins' bands the same at every k-point. None of the orders that were searched is one.", "The remaining notes are on the crystal's structure and ground state.", "The crystal's relaxation moved far from the starting structure.", "The crystal's relaxation began in space group Immm with 4 atoms in the primitive cell, and ended within 0.03 Å of the higher symmetry of space group I4/mmm."]}}